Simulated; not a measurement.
{"formula": "Sr4AuIn", "space_group": "Pnma", "property": "electric field gradients and quadrupole couplings", "method": {"name": "r²SCAN", "program": "dft", "known_error": "These runs use the DFT code's usual PAW data, as the ground state did."}, "notes": ["The gradients are for atoms at rest. Vzz is the tensor's principal value of largest size. A coupling is the size of eQVzz/h, for the isotope's tabulated quadrupole moment Q (Stone, IAEA, INDC(NDS)-0833, 2021). A site's number counts its element's sites in the structure's order.", "Spin–orbit coupling is left out, which can move the gradients at and beside Au and In. In our tests it moved some heavy elements' by next to nothing, and Bi's in Bi₂Se₃ by over half.", "The gradients are those of the magnetic state, whose order, uneven filling of the orbitals or slight distortion can give a site a gradient or an asymmetry that the structure's symmetry forbids. Where it makes a site's atoms differ, the largest is given. An NQR line leaves out the hyperfine field of that order, which would split it."], "caution": "Some of these results are doubtful; see the notes after them.", "values": {"sites": {"Sr1": {"Vzz_1e21_V_per_m2": -4.04, "asymmetry": 0.82, "isotope": "87Sr", "quadrupole_coupling_size_MHz": 29.8, "highest_NQR_line_MHz": 4.68}, "Sr2": {"Vzz_1e21_V_per_m2": 6.95, "asymmetry": 0.07, "isotope": "87Sr", "quadrupole_coupling_size_MHz": 51.3, "highest_NQR_line_MHz": 8.54}, "Sr3": {"Vzz_1e21_V_per_m2": 4.31, "asymmetry": 0.42, "isotope": "87Sr", "quadrupole_coupling_size_MHz": 31.8, "highest_NQR_line_MHz": 5.23}, "Sr4": {"Vzz_1e21_V_per_m2": -1.65, "asymmetry": 0.58, "isotope": "87Sr", "quadrupole_coupling_size_MHz": 12.2, "highest_NQR_line_MHz": 1.97}, "Au": {"Vzz_1e21_V_per_m2": -12.7, "asymmetry": 0.2, "Vzz_axis": "at 79° to its shortest bond (to Sr)", "isotope": "197Au", "quadrupole_coupling_size_MHz": 168, "highest_NQR_line_MHz": 84.5}, "In": {"Vzz_1e21_V_per_m2": 15.5, "asymmetry": 0.34, "isotope": "115In", "quadrupole_coupling_size_MHz": 289, "highest_NQR_line_MHz": 47.7}}}, "structure": {"cell": {"a": 9.309, "b": 4.466, "c": 21.834}, "sites": [["Sr", "4c", 0.0153, 0.25, 0.0705], ["Sr", "4c", 0.0073, 0.25, 0.7745], ["Sr", "4c", 0.1358, 0.25, 0.5555], ["Sr", "4c", 0.1558, 0.25, 0.3563], ["Au", "4c", 0.2423, 0.25, 0.9541], ["In", "4c", 0.2823, 0.25, 0.1874]], "relaxed_in": "r²SCAN", "starting_structure": "a calculated one from the Alexandria database"}, "ground_state": {"method": "r²SCAN", "program": "dft", "energy_above_hull_meV_per_atom": 61, "magnetic_order": "ferromagnetic", "kind_of_order_is_decided_in_this_method": false}, "notes_on_the_results": {"notes": ["By Löwdin's projections in the DFT code, Au's d orbitals hold 9.68 electrons, and dxy + dx²−y² − (dxz + dyz)/2 − dz² is 0.00, with z along the axis of Vzz. These counts move charge from anions to cations, so they compare only between sites with like neighbours, and to about 0.03 electron. A positive imbalance makes Vzz more positive, but uneven p orbitals, which aren't counted, often outweigh it.", "The gradient at Au is less sure than the known error says. Those of linear gold(I) were 11 to 38% too small, and those of square-planar gold(III) up to 1.9 mm/s off, most of all where the measured one is near zero.", "At Sr1, Sr2, Sr3, Sr4 and In, a coarser mesh of k-points may change the gradient by up to a quarter, or by 0.04 × 10²¹ V/m² where it is small.", "Where the asymmetry is near 1, Vzz's sign and axis say little.", "The remaining notes are on the crystal's structure and ground state.", "The magnetic order is undecided, since a rougher run with opposed spins, which are slight within the atomic spheres, ended near or below parallel spins and wasn't followed up. DFT often gives a metal weak moments that the real one lacks, so this one's may not be real."]}, "run_times": {"this_property": ["r²SCAN single point with electric field gradients (24 atoms, 200 k-points, spin-polarised): 4.8 min on 16 vCPUs (Intel Xeon).", "r²SCAN single point with electric field gradients on a coarser k-mesh as a check (24 atoms, 108 k-points, spin-polarised): 4.1 min on 16 vCPUs (Intel Xeon).", "r²SCAN single point (24 atoms, 108 k-points, spin-polarised): 4.0 min on 16 vCPUs (Intel Xeon).", "Together these used 3.4 vCPU-hours."]}}